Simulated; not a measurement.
{"formula": "Au2ZnGa", "space_group": "C2/c", "property": "plasma frequency and Fermi velocity", "method": {"name": "r²SCAN", "program": "The DFT code and BoltzTraP2 26.3.1", "known_error": "In our tests on 28 metals, its plasma frequencies missed the measured ones by 13% in the median and were mostly too high, most of all in the magnets Fe and FeSn, at 1.7 and 2.6 times the measured."}, "notes": ["BoltzTraP2 interpolated the bands from 2917 irreducible k-points. The sums over the Fermi surface are at 300 K, without spin–orbit coupling. The plasma frequency is Drude's, unscreened. All electrons are taken to have one mean free path λ, which isn't calculated. Correlations that make electrons heavier are left out."], "values": {"plasma_frequency_eV": 6.86, "rms_fermi_velocity_1e5_m_per_s": 10.9, "resistivity_times_mean_free_path_1e-16_ohm_m2": 11.9, "lowest_plasma_frequency_eV": 6.59, "highest_plasma_frequency_eV": 7.26, "resistivity_times_mean_free_path_along_best_axis_1e-16_ohm_m2": 11.0, "resistivity_times_mean_free_path_along_worst_axis_1e-16_ohm_m2": 12.7}, "structure": {"cell": {"a": 7.241, "b": 7.392, "c": 6.443, "beta": 125.19}, "sites": [["Au", "8f", 0.2073, 0.1601, 0.2665], ["Zn", "4e", 0, 0.4698, 0.25], ["Ga", "4e", 0, 0.854, 0.25]], "relaxed_in": "r²SCAN", "starting_structure": "a calculated one from the Alexandria database"}, "ground_state": {"method": "r²SCAN", "program": "dft", "energy_above_hull_meV_per_atom": 73, "magnetic_order": "none"}, "notes_on_the_results": {"notes": ["The plasma frequency is 7.26 eV normal to the ab plane, 6.69 along a and 6.59 along b, with a root mean square of 6.86. On their own k-mesh, these sums have 0.27 states per eV and atom at the Fermi level.", "The resistivity times λ is 11.0 × 10⁻¹⁶ Ω m² at 2° from the normal to the ab plane, 12.2 at 2° from a and 12.7 along b, with a harmonic mean of 11.9."]}, "run_times": {"this_property": ["r²SCAN single point with band energies, 9 runs (8 atoms, 360 k-points): from 10 s (bands at 160 k-points) to 24 s (bands at 972 k-points) on 16 vCPUs, summing to 2.5 min.", "BoltzTraP2, band interpolation and Boltzmann transport, 4 runs (8 atoms): from 14 s (6 bands, 160 irreducible k-points) to 69 s (7 bands, 2,917 irreducible k-points) on 4 vCPUs (AMD EPYC), summing to 2.1 min.", "Together these used 49 vCPU-minutes."]}}